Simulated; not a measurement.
{"formula": "Pu2BrCl5", "space_group": "Pm", "property": "orbital make-up of the electronic states", "method": {"name": "r²SCAN+U (U = 1 eV on Pu), with Löwdin's projections of the states", "program": "dft", "known_error": "We haven't tested it with a U on an f shell, and without a U another choice of orbitals often changes a share by 10 to 60% of itself, and typically moves a centre by 0.1 eV, or by 0.3 for an early metal's d and 0.7 for a metal's p."}, "notes": ["The DFT code projects the states on free atoms' orbitals, made orthogonal by Löwdin's method, and our own script averages over energy, so counts and shares are approximate.", "A shell's centre is the mean energy of the middle 80% of its filled states, over all its element's atoms, and its marks are the means around their 10% and 90% points. Its count includes its share of the bonds, so a formally empty shell has one too.", "Energies are from the valence-band top, and states are counted down to −12 eV, or −17 for Pu 6d, Br 4p and Cl 3p. A shell may have gaps between its marks, so its centre is a mean and needn't be a level. Weight in a distant band can pull a mark far out, and the centre too.", "The U lowers the filled states of the shell that it acts on and raises the empty ones, so these figures depend on its size.", "In reality the 5f states of Pu are much changed by spin–orbit coupling and by correlation, which are left out, so their figures are only a rough guide.", "The shares of the highest filled and the lowest empty state are means over any states that are degenerate with them. Those within 0.3 eV can differ, since a flatter band nearby can outweigh that state.", "The rest of the states lies in shells that aren't named, such as most elements' outer s, or in no orbital, as between the atoms. Most metals' empty p shells aren't projected on, so their neighbours' counts and shares take in part of that weight.", "The d shell of Pu is wide enough to take in part of the neighbours' states, so its weight in the filled states can be too high.", "These states are calculated without spin–orbit coupling, which would split Br 4p.", "The remaining notes are on the crystal's structure and ground state.", "With spin–orbit coupling a gap in r²SCAN+U is usually too narrow, so it needn't be nearer the real one than the gap without.", "r²SCAN+U can choose the wrong magnetic order, or give one to a crystal that really has none."], "caution": "The crystal's structure or ground state is in some doubt; see the notes after the results.", "structure": {"cell": {"a": 7.397, "b": 4.315, "c": 7.5, "beta": 118.4}, "sites": [["Pu", "1a", 0, 0, 0], ["Pu", "1b", 0.3366, 0.5, 0.6684], ["Br", "1a", 0.3919, 0, 0.4142], ["Cl", "1a", 0.0652, 0, 0.6406], ["Cl", "1a", 0.5834, 0, 0.9434], ["Cl", "1b", 0.2709, 0.5, 0.0184], ["Cl", "1b", 0.7657, 0.5, 0.7378], ["Cl", "1b", 0.9802, 0.5, 0.2567]], "relaxed_in": "r²SCAN+U (U = 1 eV on Pu)", "starting_structure": "a calculated one from the Open Quantum Materials Database"}, "values": {"filled_shells": {"Pu 6d": {"electrons_per_atom": 1.8, "centre_eV": null, "lower_mark_eV": null, "upper_mark_eV": -1.9}, "Pu 5f": {"electrons_per_atom": 5.2, "centre_eV": -0.84, "lower_mark_eV": -2.2, "upper_mark_eV": -0.1}, "Br 4p": {"electrons_per_atom": 5.2, "centre_eV": -2.04, "lower_mark_eV": -3.8, "upper_mark_eV": -1.1}, "Cl 3p": {"electrons_per_atom": 5.3, "centre_eV": -2.76, "lower_mark_eV": -4.2, "upper_mark_eV": -1.4}}, "shares_within_0.3_eV_of_the_valence_band_top_percent": {"Pu 5f": 85, "Cl 3p": 9, "Br 4p": 3, "Pu 6d": 2, "the rest": 1}, "shares_within_0.3_eV_of_the_conduction_band_bottom_percent": {"Pu 5f": 94, "Cl 3p": 3, "Pu 6d": 2, "Br 4p": 1, "the rest": 1}, "shares_of_the_highest_filled_state_percent": {"Pu 5f": 81, "Cl 3p": 13, "Br 4p": 5, "Pu 6d": 1, "the rest": 1}, "shares_of_the_lowest_empty_state_percent": {"Pu 5f": 98, "Pu 6d": 1, "Cl 3p": 1}, "other_spins_edge_below_the_valence_band_top_eV": 0.99, "other_spins_edge_above_the_conduction_band_bottom_eV": 1.68, "top_and_bottom_have_opposite_spins": false}, "ground_state": {"method": "r²SCAN+U", "program": "dft", "energy_above_hull_meV_per_atom": 3, "magnetic_order": "ferromagnetic"}, "notes_on_the_results": {"notes": ["Part of Pu 6d lies far down, among the s bands, which pull its lower mark down to −14.8 eV, and can pull its centre too, which comes out at −5.75 eV, so neither is given as a value.", "The remaining notes are on the crystal's structure and ground state.", "The ground state's moments on plutonium are the spins alone, without the orbital moments that spin–orbit coupling brings. The real moments on plutonium, and their order, may be quite different, or they may vanish.", "The electrons with a U may settle in several states, and this is the lowest that a search found in this cell."]}, "run_times": {"this_property": ["r²SCAN+U single point with density of states (8 atoms, 96 k-points, 1,053-point k-mesh for the density of states, spin-polarised): 2.8 min on 16 vCPUs (Intel Xeon)."]}}